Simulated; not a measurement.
{"fragment": "Cl", "formula": "Cl", "covered_by": "N*, 6 in the cell, or 6.0 a nm²", "face": "Rh(111)", "about": "Part of a network of reactions for the thermal atomic layer deposition of Rh on itself. The slab was cut from the crystal at rev-vdW-DF2's lattice (a = 3.811 Å), and is 6.6 Å thick, with its lowest 50% of atoms held. In rev-vdW-DF2's tests of this slab with Cl, CO and an adatom, a finer k-mesh than the energies' moved an energy of adsorption by up to 0.01 eV (0.6%), a wider cell (where the site was the same) by 0.04 eV (2.1%), and more held layers by 0.06 eV (3.0%), where the percentages are of those energies' mean size. The clean slab has no moment in rev-vdW-DF2, but r²SCAN+rVV10 has a magnetic state that is 3 meV an atom lower, which isn't used.", "method": "Plane-wave PAW DFT in our DFT code. rev-vdW-DF2 made the structures and vibrations, from starts that learned potentials proposed, and r²SCAN+rVV10, optB88-vdW and RPBE are single points on those structures. optB88-vdW is close kin to rev-vdW-DF2, so their agreement shows little. RPBE has no dispersion, so it binds large fragments too weakly, to the slab and to each other. A star marks what is adsorbed. Energies are electronic, with no zero-point energy unless they say so. PET-MAD ran with D3 dispersion. The slab is Rh64, with its lowest 32 atoms held, in a cell of 1.01 nm² by 22.5 Å, with a dipole correction. Its k-mesh is 2×2 shifted for structures and 3×3 shifted for energies, which are extrapolated from a Gaussian smearing of 0.2 eV. Each energy had a search for lower electronic states. rev-vdW-DF2's also tested for a magnet, and the other methods have spin only where it found one. In a bond or a structure the slab's atoms are marked (s) and the layer's (l), and z is from the slab's highest atom under the layer alone. Atoms count as bonded within 1.22 times the sum of their covalent radii plus 0.1 Å, and hollows of different stacking aren't told apart. Wavenumbers are with the slab held still, so by the reduced mass the stretch of a bond to one of its atoms is too low, by up to about half where that atom is much the lighter. The layer is held still too, so the stretch of a heavy atom's bond to one of its light atoms can be several times too low. The layer's copies are spectators, and whatever the equation names is added to them. Every structure has that same count, which stay whole on the slab but are arranged anew, and its energy is taken against the layer alone, as its own search arranged it, which needn't be the lowest way. What is added can squeeze the spectators into the rest of a small cell, which can cost more than on a wide face at this coverage. Only a metal atom that is added, bare or in a complex, may bond to spectators, and not if one of its ligands is their like. Any other bond to one counts as another species, and so as another step. Whether such a layer would form, or last at a process's temperature, isn't tested here.", "the_layer_alone_in_rev-vdW-DF2": {"copies_by_their_bonds": {"N to 3 Rh": 6}}, "known_errors": ["Against 9 binding energies of H, O and small molecules on Ru, Rh and Ir, derived from measurements, the mean absolute error was 0.33 eV (29% of the mean size) in rev-vdW-DF2, 0.49 (43%) in r²SCAN+rVV10, 0.33 (29%) in optB88-vdW and 0.29 (25%) in RPBE. In rev-vdW-DF2, all of them were too strong. RPBE's error is mostly that of NH₃ and two alkanes, which it binds too weakly or not at all. In rev-vdW-DF2, 7 differences between them of over 0.2 eV (0.61 on average) were 25% off, and 100% had the right sign. So rev-vdW-DF2 missed our pass mark (0.2 eV and 25%, with differences under 50% off and 85% right in sign). Trends between faces are barely tested. No measured case had a halogen, a precursor or a large ligand, or was on Mo or a compound.", "That check is of clean faces. Among spectators only two values were checked, water's binding among O on Ru and CO's barrier to burning among O on Rh (with 0.44 of a layer, against the measured 0.5), and the mean absolute error was 0.18 eV (20% of the mean size) in rev-vdW-DF2, 0.33 (37%) in r²SCAN+rVV10, 0.18 (21%) in optB88-vdW and 0.27 (30%) in RPBE. These are too few for a pass.", "A lower arrangement may exist. A fragment that is no step's reactant has seldom had such a start.", "Of 161 random states and tops on covered faces, a search twice as long from another seed found one lower by over 0.1 eV for 29 (18%), by 1.12 eV at most, and only a higher one for 25. It found one for 1 of the 2 that had none.", "In 14 random cases with no spin in the narrower cells, VASP's r²SCAN+rVV10 gave the saddles' heights over their two ends within 0.008 eV of this program's on average (1.0% of their mean size), and 0.04 eV at worst."], "search": "The learned potential PET-MAD relaxed 56 starts, and then 32 changes to the lowest. Another learned potential relaxed the lowest again. DFT relaxed 5 of the proposed structures.", "reaction": "Cl(g) → Cl*", "its_energy_eV": {"covered": {"rev-vdW-DF2": -3.11, "r²SCAN+rVV10": -3.27, "optB88-vdW": -3.04, "RPBE": -2.46, "range": "0.81 eV, 27% of their mean size (0.23 eV without RPBE)", "signs": "agree"}, "clean": {"rev-vdW-DF2": -3.6, "r²SCAN+rVV10": -3.81, "optB88-vdW": -3.52, "RPBE": -2.95}}, "rise_from_the_clean_face_eV": {"rev-vdW-DF2": 0.5, "r²SCAN+rVV10": 0.54, "optB88-vdW": 0.48, "RPBE": 0.49, "range": "0.06 eV, 12% of their mean size (0.06 eV without RPBE)", "signs": "agree"}, "in_rev-vdW-DF2": {"bonded": "Cl to 3 Rh", "bonded_on_the_clean_face": "Cl to 3 Rh", "bonds_to_the_slab_Å": {"Cl1–Rh(s)": [2.41, 2.42, 2.67]}, "bader_charge_e": -0.34, "work_function_eV": {"the_layer_alone": 6.04, "with_it": 6.0}, "wavenumbers_cm-1": "72 133 239", "to_the_nearest_spectators_Å": ["Cl1–N(l) 3.54", "Cl1–N(l) 3.75", "Cl1–N(l) 4.14"], "structure_Å": "Cl1 0.00 0.00 1.69; Rh(s) 1.08 0.96 -0.24; Rh(s) -0.30 -1.36 -0.28; Rh(s) -1.63 0.97 -0.20; N(l) -2.94 1.82 0.91; N(l) 2.29 -2.86 0.89; N(l) -2.99 -2.77 0.94"}, "run_times": ["a search for a fragment's layers with the learned potential PET-MAD (84 atoms): 974 s on 16 vCPUs (AMD EPYC).", "anneals by molecular dynamics, and relaxations with a learned potential, and not DFT (70 atoms): 98 s on one shared H100.", "relaxations with a learned potential, and not DFT, 2 runs (70 to 71 atoms): 1 s each on one shared H100.", "rev-vdW-DF2 relaxation of a slab in our DFT code, 9 runs (70 to 71 atoms): 39 to 117 s each on 16 vCPUs (AMD EPYC, Intel Xeon).", "rev-vdW-DF2 single point on a slab in our DFT code, with a search for lower electronic states, 3 runs (70 to 71 atoms): 51 to 256 s each on 16 vCPUs (AMD EPYC, Intel Xeon).", "a search for a fragment's poses with the learned potential PET-MAD (65 atoms): 40 s on 16 vCPUs (AMD EPYC).", "a search for a fragment's poses among spectators with the learned potential PET-MAD (71 atoms): 106 s on 16 vCPUs (Intel Xeon).", "r²SCAN+rVV10 single point on a slab in our DFT code, with a search for lower electronic states, 2 runs (70 to 71 atoms): 199 to 325 s each on 16 vCPUs (Intel Xeon).", "optB88-vdW single point on a slab in our DFT code, with a search for lower electronic states, 2 runs (70 to 71 atoms): 48 to 51 s each on 16 vCPUs (AMD EPYC).", "RPBE single point on a slab in our DFT code, with a search for lower electronic states, 2 runs (70 to 71 atoms): 36 to 137 s each on 16 vCPUs (AMD EPYC, Intel Xeon).", "rev-vdW-DF2 force constants of an adsorbate by finite differences in our DFT code (71 atoms): 73 s on 16 vCPUs (AMD EPYC)."]}